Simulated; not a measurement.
{"formula": "Cs5In(P2Se6)2", "space_group": "P4_2/m", "property": "orbital make-up of the electronic states", "method": {"name": "r²SCAN+rVV10, with Löwdin's projections of the states", "program": "our DFT code", "known_error": "In our tests on 61 crystals, our DFT code and VASP agreed within 0.05 eV on a centre and 1 point on a share nine times in ten, but another choice of orbitals often changes a share by 10 to 60% of itself, and typically moves a centre by 0.1 eV, or by 0.3 for an early metal's d and 0.7 for a metal's p."}, "notes": ["Our DFT code projects the states on free atoms' orbitals, made orthogonal by Löwdin's method, and our own script averages over energy, so counts and shares are approximate.", "A shell's centre is the mean energy of the middle 80% of its filled states, over all its element's atoms, and its marks are the means around their 10% and 90% points. Its count includes its share of the bonds, so a formally empty shell has one too.", "Energies are from the valence-band top, and states are counted down to −17 eV. A shell may have gaps between its marks, so its centre is a mean and needn't be a level. Weight in a distant band can pull a mark far out, and the centre too.", "The shares of the highest filled and the lowest empty state are means over any states that are degenerate with them. Those within 0.3 eV can differ, since a flatter band nearby can outweigh that state.", "The rest of the states lies in shells that aren't named, such as most elements' outer s, or in no orbital, as between the atoms. Most metals' empty p shells aren't projected on, so their neighbours' counts and shares take in part of that weight.", "The empty d shell of Cs isn't projected on, so the other atoms' shares take in part of that weight.", "These states are calculated without spin–orbit coupling, which would split Cs 5p, In 5p and Se 4p.", "The remaining notes are on the crystal's structure and ground state.", "The gap in r²SCAN+rVV10 is typically 20 to 30% too narrow, by our tests."], "values": {"filled_shells": {"Cs 5p": {"electrons_per_atom": 6.0, "centre_eV": -8.0, "lower_mark_eV": -8.5, "upper_mark_eV": -7.8}, "In 5s": {"electrons_per_atom": 1.0, "centre_eV": -5.96, "lower_mark_eV": -11.9, "upper_mark_eV": -3.7}, "In 5p": {"electrons_per_atom": 1.6, "centre_eV": null, "lower_mark_eV": null, "upper_mark_eV": -2.0}, "P 3p": {"electrons_per_atom": 3.0, "centre_eV": null, "lower_mark_eV": null, "upper_mark_eV": -2.9}, "Se 4p": {"electrons_per_atom": 4.6, "centre_eV": -2.02, "lower_mark_eV": -5.7, "upper_mark_eV": -0.6}}, "shares_within_0.3_eV_of_the_valence_band_top_percent": {"Se 4p": 97, "the rest": 2}, "shares_within_0.3_eV_of_the_conduction_band_bottom_percent": {"Se 4p": 42, "In 5s": 30, "P 3p": 8, "the rest": 19}, "shares_of_the_highest_filled_state_percent": {"Se 4p": 98, "the rest": 1}, "shares_of_the_lowest_empty_state_percent": {"Se 4p": 40, "In 5s": 31, "P 3p": 7, "the rest": 22}}, "structure": {"cell": {"a": 13.802, "c": 7.564}, "sites": [["Cs", "2a", 0, 0, 0], ["Cs", "4j", 0.326, 0.0304, 0], ["Cs", "4j", 0.3267, 0.6588, 0], ["In", "2c", 0, 0.5, 0], ["P", "4j", 0.1171, 0.2558, 0], ["P", "4j", 0.2081, 0.3941, 0], ["Se", "4j", 0.0347, 0.6902, 0], ["Se", "4j", 0.3578, 0.3573, 0], ["Se", "8k", 0.1529, 0.1795, 0.2413], ["Se", "8k", 0.1569, 0.4751, 0.2353]], "relaxed_in": "r²SCAN+rVV10", "starting_structure": "a calculated one from the Open Quantum Materials Database"}, "ground_state": {"method": "r²SCAN+rVV10", "program": "our DFT code", "energy_above_hull_meV_per_atom": 0, "magnetic_order": "none"}, "notes_on_the_results": {"notes": ["Part of In 5p lies far down, among the s bands, which pull its lower mark down to −14.3 eV, and can pull its centre too, which comes out at −5.93 eV, so neither is given as a value.", "Part of P 3p lies far down, among the s bands, which pull its lower mark down to −12.9 eV, and can pull its centre too, which comes out at −6.41 eV, so neither is given as a value.", "The highest energy at which Cs 5p holds most of the states is −7.61 eV, and the next band begins 1.50 eV above that."]}, "run_times": {"this_property": ["Our DFT code, r²SCAN+rVV10 single point with density of states (44 atoms, 36 k-points, 128-point k-mesh for the density of states): 6.9 min on 16 vCPUs (Intel Xeon)."]}}